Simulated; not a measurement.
{"material": "amorphous Hf₅₅Nb₂₅Mg₁₂Al₈ oxide", "family": "amorphous high-κ oxides", "design": {"base": "Hf", "second": "Mg", "second_percent": 12, "third": "Al", "third_percent": 8, "fourth": "Nb", "fourth_percent": 25, "nitrogen": 0}, "nominal_atomic_percent": {"Al": 2.7, "Hf": 18.55, "Mg": 4.05, "Nb": 8.43, "O": 66.27}, "method": "One cell of this glass, which learned potentials quenched from the melt and DFT then relaxed. One cell's values scatter about the glass's. Springs kept the hot anions from pairing. So fast a quench leaves more disorder than a real glass has, and the composition may really crystallise or unmix. VASP then calculated the cells in r²SCAN+rVV10 at one k-point, without spin. A cell counts as relaxed if no force is over 0.15 eV/Å. A learned potential proposes how the ions follow a strain or a field, and directions in which it slides are pinned. That can leave one cell's modulus a fifth too high. The moduli are Voigt's averages, an upper bound. Neighbours are counted within 1.32 times the cation's usual distance to its three nearest anions, and their means are over the cations. The mean bond length averages each kind of bond's median. The formation energy is from the elements' crystals and molecules, whose runs had their own cutoff and k-meshes, with no correction. The electrons' responses are plain r²SCAN's. The spectrum is of independent electrons on a finer mesh, with the empty bands raised by HSE06's shift. Tauc's line is fitted where α is 30,000 to 200,000 per cm, and no gap is given where it ends well below the cells' lowest transitions. The index is at 633 nm, from ε∞ in a finite field, with that spectrum's dispersion.", "check_against_measurements": {"summary": "Against measurements on dense films and bulk glasses of oxides and oxynitrides, this method's mean error, and its root-mean-square error in a change, were: density 1% low and 5% (45 cases); Young's modulus 18% low and 21% (29 cases); index 1% high and 3% (34 cases); dielectric constant κ 3% low and 37% (76 cases); Tauc gap 13% low and 23% (31 cases, and 1 with no value). Over amorphous materials of all sorts, they were 1% high and 2% for 50 bond lengths, and 1% high and 13% for 53 coordination numbers. No formation energy or thermal conductivity was compared.", "properties": {"density": {"bar": "met", "least_change_taken_as_resolved": "12%"}, "Young's modulus": {"bar": "missed, with an error in a change of 21% (23% among films), against a bar of 11% and 64% for predicting no change", "least_change_taken_as_resolved": "26%"}, "refractive index": {"bar": "missed, with an error in a change of 4.1% among films, against a bar of 3.5% and 19% for predicting no change", "least_change_taken_as_resolved": "7%"}, "dielectric constant κ": {"bar": "missed, with an error in a change of 37% (45% among films), against a bar of 15% and 90% for predicting no change", "least_change_taken_as_resolved": "57%"}, "Tauc gap": {"bar": "missed, with an error in a change of 23%, against a bar of 9% and 39% for predicting no change", "least_change_taken_as_resolved": "26%"}, "mean bond length": {"bar": "missed, with an error in a change of 2.7% among films, against a bar of 2% and 22% for predicting no change", "least_change_taken_as_resolved": "4%"}, "mean coordination number": {"bar": "missed, with an error in a change of 13% (15% among films), against a bar of 10% and 69% for predicting no change", "least_change_taken_as_resolved": "17%"}}}, "atoms_in_the_cell": {"Al": 2, "Hf": 19, "Mg": 4, "Nb": 8, "O": 65}, "density_g_per_cm3": 7.267, "youngs_modulus_gpa": 127.616, "mean_coordination": 5.788, "mean_bond_length_angstrom": 2.034, "formation_energy_ev_per_atom": -3.392, "static_dielectric_constant": 17.457, "refractive_index": 2.066, "tauc_gap_ev": 4.795, "bulk_modulus_gpa": 99.104, "shear_modulus_gpa": 49.641, "electronic_dielectric_constant": 4.125, "hse06_gap_between_levels_at_gamma_ev": 4.766, "failures": [], "structure_from_the_learned_potential": {"cubic_cell_side_angstrom": 10.727, "positions_angstrom": {"Al": [[10.572, 4.274, 10.005], [4.793, 7.88, 0.805]], "Hf": [[8.926, 4.742, 6.976], [7.358, 8.146, 2.886], [7.456, 8.623, 10.146], [9.788, 10.465, 0.925], [6.343, 6.07, 5.343], [0.039, 4.255, 2.279], [2.043, 1.105, 2.965], [7.169, 5.214, 1.091], [10.673, 2.758, 5.121], [2.764, 4.702, 0.094], [5.78, 3.789, 8.776], [1.926, 9.815, 10.713], [0.392, 7.192, 8.706], [7.745, 1.823, 10.648], [7.356, 1.462, 7.061], [8.354, 8.416, 6.615], [9.783, 6.949, 0.851], [7.551, 2.87, 4.012], [1.778, 7.769, 2.568]], "Mg": [[4.129, 2.651, 5.59], [0.454, 6.51, 5.536], [4.457, 1.441, 10.154], [3.767, 8.177, 5.499]], "Nb": [[0.69, 9.687, 5.057], [2.947, 10.346, 7.622], [2.412, 4.374, 7.401], [10.456, 1.33, 8.445], [4.232, 5.645, 2.99], [4.648, 7.077, 8.405], [4.871, 2.296, 2.198], [6.151, 10.702, 4.61]], "O": [[6.301, 1.418, 3.206], [5.279, 8.177, 9.856], [6.997, 10.312, 6.271], [9.932, 5.225, 8.593], [3.222, 0.134, 9.48], [3.836, 3.949, 1.922], [8.113, 10.55, 10.359], [0.464, 7.966, 4.231], [3.799, 0.871, 6.69], [6.191, 1.67, 8.81], [5.916, 1.559, 0.724], [4.803, 6.72, 6.457], [6.073, 1.93, 5.55], [7.491, 3.473, 7.602], [3.463, 1.297, 1.337], [4.267, 3.884, 7.286], [6.2, 8.74, 1.362], [7.44, 4.461, 5.128], [4.188, 3.439, 10.026], [1.981, 3.28, 5.994], [7.547, 10.013, 3.633], [1.738, 6.078, 7.011], [0.703, 6.034, 10.39], [7.077, 3.787, 10.383], [2.066, 9.115, 6.191], [6.452, 3.797, 2.423], [5.753, 6.759, 3.476], [1.995, 9.763, 3.434], [1.227, 3.003, 3.362], [3.831, 1.772, 3.794], [0.307, 6.212, 2.441], [7.444, 7.78, 4.928], [1.174, 0.502, 7.52], [0.141, 0.019, 9.927], [4.623, 4.615, 4.493], [0.942, 0.425, 1.456], [1.1, 3.698, 0.668], [0.716, 0.87, 4.619], [9.663, 8.065, 9.757], [8.875, 1.409, 1.476], [8.927, 0.513, 7.939], [1.743, 8.661, 9.088], [7.761, 6.342, 6.841], [8.272, 6.369, 2.41], [8.825, 8.748, 1.532], [4.836, 9.485, 4.477], [10.148, 7.462, 6.944], [5.251, 6.136, 1.122], [9.407, 3.321, 3.411], [10.346, 2.795, 7.182], [7.289, 8.614, 8.233], [3.24, 8.658, 1.132], [3.3, 6.061, 9.21], [2.751, 6.11, 1.629], [9.725, 2.597, 9.773], [1.596, 3.867, 8.998], [10.302, 4.786, 5.457], [3.118, 6.945, 3.968], [9.422, 4.75, 0.746], [0.569, 8.577, 1.094], [5.939, 5.784, 8.697], [4.15, 8.849, 7.526], [9.711, 9.726, 5.71], [7.806, 6.727, 10.665], [8.715, 1.954, 5.436]]}}, "structure_relaxed_by_dft": {"cubic_cell_side_angstrom": 10.676, "positions_angstrom": {"Al": [[10.531, 4.235, 9.946], [4.744, 7.835, 0.837]], "Hf": [[8.891, 4.7, 6.936], [7.318, 8.106, 2.902], [7.386, 8.584, 10.129], [9.746, 10.393, 0.92], [6.33, 6.04, 5.34], [0.05, 4.244, 2.28], [2.038, 1.089, 2.969], [7.142, 5.196, 1.091], [10.648, 2.764, 5.095], [2.741, 4.698, 0.103], [5.76, 3.788, 8.744], [1.959, 9.822, 0.029], [0.415, 7.184, 8.667], [7.749, 1.816, 10.572], [7.295, 1.447, 7.015], [8.294, 8.413, 6.607], [9.75, 6.92, 0.847], [7.526, 2.846, 3.985], [1.754, 7.769, 2.601]], "Mg": [[4.09, 2.642, 5.554], [0.455, 6.53, 5.52], [4.443, 1.439, 10.061], [3.756, 8.109, 5.442]], "Nb": [[0.669, 9.692, 5.142], [2.913, 10.234, 7.564], [2.427, 4.382, 7.377], [10.42, 1.26, 8.362], [4.203, 5.583, 2.987], [4.659, 7.063, 8.371], [4.854, 2.258, 2.161], [6.079, 10.646, 4.559]], "O": [[6.302, 1.404, 3.146], [5.214, 8.166, 9.844], [6.917, 10.248, 6.231], [9.903, 5.219, 8.542], [3.134, 0.215, 9.388], [3.785, 3.911, 1.904], [8.097, 10.493, 10.299], [0.433, 7.995, 4.233], [3.703, 0.843, 6.603], [6.141, 1.655, 8.758], [5.894, 1.552, 0.696], [4.772, 6.679, 6.43], [6.03, 1.921, 5.502], [7.45, 3.451, 7.577], [3.44, 1.23, 1.311], [4.28, 3.865, 7.248], [6.167, 8.686, 1.37], [7.418, 4.435, 5.115], [4.168, 3.426, 9.984], [1.996, 3.278, 5.971], [7.513, 9.994, 3.613], [1.718, 6.073, 7.003], [0.729, 6.009, 10.343], [7.055, 3.767, 10.346], [2.09, 8.944, 6.175], [6.387, 3.803, 2.434], [5.733, 6.696, 3.467], [1.994, 9.743, 3.491], [1.263, 3.017, 3.36], [3.849, 1.698, 3.776], [0.304, 6.207, 2.453], [7.407, 7.749, 4.922], [1.036, 0.297, 7.282], [0.169, 0.029, 9.862], [4.57, 4.545, 4.489], [0.929, 0.429, 1.459], [1.091, 3.666, 0.663], [0.69, 0.89, 4.586], [9.635, 8.057, 9.723], [8.837, 1.407, 1.476], [8.866, 0.477, 7.896], [1.793, 8.641, 9.071], [7.765, 6.325, 6.813], [8.239, 6.331, 2.41], [8.772, 8.697, 1.535], [4.837, 9.354, 4.368], [10.129, 7.529, 6.924], [5.211, 6.089, 1.108], [9.379, 3.292, 3.397], [10.341, 2.766, 7.154], [7.179, 8.555, 8.208], [3.227, 8.66, 1.186], [3.304, 6.004, 9.134], [2.741, 6.109, 1.617], [9.669, 2.569, 9.693], [1.584, 3.84, 8.947], [10.273, 4.792, 5.428], [3.073, 6.874, 3.976], [9.386, 4.726, 0.739], [0.57, 8.571, 1.105], [5.953, 5.782, 8.669], [4.209, 8.846, 7.486], [9.585, 9.729, 5.626], [7.78, 6.694, 10.602], [8.675, 1.984, 5.453]]}}, "run_times": ["melt and quench on the learned potential PET-MAD-S 1.6 (with VASP's single points, to correct its pressure), 6 runs (98 to 104 atoms): 3,915 to 9,745 s each on 4 vCPUs (AMD EPYC, Intel Xeon).", "r²SCAN+rVV10 relaxation in VASP, 6 runs (98 to 104 atoms): 303 to 1,002 s each on 16 vCPUs (AMD EPYC, Intel Xeon).", "r²SCAN response to a field in VASP, 4 runs (98 to 104 atoms): 1,710 to 3,295 s each on 16 vCPUs (AMD EPYC).", "r²SCAN+rVV10 force constants in VASP, 4 runs (98 to 104 atoms): 604 to 1,312 s each on 16 vCPUs (AMD EPYC, Intel Xeon).", "r²SCAN+rVV10 elastic constants in VASP, 6 runs (98 to 104 atoms): 1,040 to 1,584 s each on 16 vCPUs (AMD EPYC, Intel Xeon).", "HSE06 levels in VASP, 4 runs (98 to 104 atoms): 202 to 304 s each on 16 vCPUs (AMD EPYC, Intel Xeon).", "r²SCAN optical spectrum in VASP, 4 runs (98 to 104 atoms): 876 to 1,064 s each on 16 vCPUs (AMD EPYC, Intel Xeon)."]}